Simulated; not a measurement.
{"formula": "Sr2CrZrO6", "space_group": "I4/m", "property": "electronic permittivity and Born charges", "method": {"name": "HSE06 perturbation theory, with the ions held, on the structure from r²SCAN+U (U = 1 eV on Cr), in its magnetic order and averaged over that order's domains", "program": "dft", "known_error": "In our tests of HSE06 on 15 magnetic insulators, beside four in which it gave no value or didn't finish, the electronic permittivity was typically 6% from the measured one, and no crystal's mean error was much over 10%, except in two compounds of Eu, whose values were 20 and 51% too high."}, "notes": ["The indices and the reflectance, at normal incidence, hold well below the gap and above the vibrations, and the polarisability is by Clausius and Mossotti's relation. A single permittivity is a mean over directions, and the single index and the reflectance follow from the mean electronic permittivity. The principal indices are listed lowest first, and the birefringence is their spread.", "Tensors have x along a and y in the plane of a and b, and a Born tensor is that of the atom at its site's listed position, with a row for each direction of the field. An element's sites are numbered in the structure's order.", "The structure's stability wasn't tested in HSE06.", "The remaining notes are on the crystal's structure and ground state.", "r²SCAN+U can choose the wrong magnetic order, or give one to a crystal that really has none.", "With a U, an order of the d orbitals can distort a crystal far more than it really does."], "caution": "Some of these results are doubtful; see the notes after them.", "values": {"electronic_permittivity": 4.96, "refractive_index": 2.23, "principal_refractive_indices": [2.145, 2.268, 2.268], "birefringence": 0.122, "reflectance_below_the_gap": 0.145, "electronic_polarisability_Å3_per_formula_unit": 17.0, "electronic_permittivity_tensor": [[5.14, 0, 0], [0, 5.14, 0], [0, 0, 4.6]], "born_charges_e": [{"site": "Sr", "mean": 2.52, "tensor": [[2.49, 0.01, 0], [-0.01, 2.49, 0], [0, 0, 2.57]]}, {"site": "Cr", "mean": 5.86, "tensor": [[6.51, 0.33, 0], [-0.33, 6.51, 0], [0, 0, 4.56]]}, {"site": "Zr", "mean": 6.6, "tensor": [[6.78, -0.53, 0], [0.53, 6.78, 0], [0, 0, 6.25]]}, {"site": "O1", "mean": -2.71, "tensor": [[-1.76, 0.01, 0], [-0.01, -1.76, 0], [0, 0, -4.6]]}, {"site": "O2", "mean": -3.02, "tensor": [[-3.59, -1.65, 0], [-1.73, -3.79, 0], [0, 0, -1.69]]}]}, "structure": {"cell": {"a": 5.556, "c": 8.095}, "sites": [["Sr", "4d", 0, 0.5, 0.25], ["Cr", "2a", 0, 0, 0], ["Zr", "2b", 0, 0, 0.5], ["O", "4e", 0, 0, 0.2442], ["O", "8h", 0.201, 0.2748, 0]], "relaxed_in": "r²SCAN+U (U = 1 eV on Cr)", "starting_structure": "a calculated one from the Materials Project"}, "ground_state": {"method": "r²SCAN+U", "program": "dft", "energy_above_hull_meV_per_atom": 25, "magnetic_order": "antiferromagnetic"}, "notes_on_the_results": {"notes": ["Where the gap without exact exchange is narrow or closed, as it is here, HSE06's electronic permittivity can be far off.", "The remaining notes are on the crystal's structure and ground state.", "The crystal's relaxation began in space group I4/mmm with 10 atoms in the primitive cell, and didn't keep that symmetry.", "Against the structure on which the magnetic orders were first compared, the lowest one's relaxation strains the crystal by up to 1.6% and shifts atoms by up to 0.21 Å.", "In our tests on oxides of tetravalent or pentavalent Cr, so narrow a gap in r²SCAN with a U was typically a quarter of HSE06's. So it may be several times too narrow, though the only one that we could set against measurement was too wide."]}, "run_times": {"this_property": ["HSE06 single point (20 atoms, 36 k-points, spin-polarised): 19 min on 16 vCPUs (Intel Xeon).", "HSE06 DFPT permittivity and Born charges with their ground state (20 atoms, 36 k-points, further k-points of its own for the field's response, spin-polarised): 35 min on 32 vCPUs (Intel Xeon).", "Together these used 24 vCPU-hours."]}}